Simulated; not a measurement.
{"formula": "Ba5Sr5Mg2", "space_group": "C2/m", "property": "Bader charges", "method": {"name": "r²SCAN, with Bader's analysis of the density", "program": "our DFT code", "known_error": "In our tests on over 100 crystals, our DFT code's and VASP's mean charges of an element differed by 0.01 e in the median, and by about 0.3 e at most, in perchlorates, where our DFT code's match a calculation with all the electrons."}, "notes": ["Sites are numbered by element in the order of the structure's list, and are given only where an element's atoms differ by 0.05 e or more.", "A Bader charge is not an oxidation state: in a salt it's usually smaller, and in an alloy it also counts how the atoms share the space.", "Our own script averages the atoms' charges, and gives any maximum of the density on a bond between two like atoms of a non-metal or metalloid to those atoms.", "Electrons between the atoms, as in an electride, count as an atom's unless the density has a maximum there."], "caution": "The crystal's structure or ground state is in some doubt; see the notes after the results.", "values": {"mean_charges_e": {"Ba": 0.46, "Sr": 0.25, "Mg": -1.77}, "charges_of_unlike_sites_e": {"Ba1": 0.19, "Ba2": 0.61, "Ba3": 0.44, "Sr1": -0.2, "Sr2": 0.54, "Sr3": 0.18}, "mean_basin_volumes_Å3": {"Ba": 50.7, "Sr": 51.7, "Mg": 66.9}}, "structure": {"cell": {"a": 18.871, "b": 6.332, "c": 12.516, "beta": 120.22}, "sites": [["Ba", "2a", 0, 0, 0], ["Ba", "4i", 0.1128, 0, 0.8028], ["Ba", "4i", 0.1636, 0, 0.4975], ["Sr", "2d", 0, 0.5, 0.5], ["Sr", "4i", 0.2455, 0, 0.2029], ["Sr", "4i", 0.4251, 0, 0.7782], ["Mg", "4i", 0.3508, 0, 0.9945]], "relaxed_in": "r²SCAN", "starting_structure": "a calculated one from the Alexandria database"}, "ground_state": {"method": "r²SCAN", "program": "our DFT code", "energy_above_hull_meV_per_atom": 57, "magnetic_order": "antiferromagnetic"}, "notes_on_the_results": {"notes": ["The remaining notes are on the crystal's structure and ground state.", "Only some starts reach its moments, and DFT often gives such a metal moments that the real one lacks, so this one's may not be real.", "In its magnetic order, a distortion strains the crystal by up to 0.5% and shifts atoms by up to 0.03 Å, which is averaged out in the structure that is given."]}, "run_times": {"this_property": ["Our DFT code, r²SCAN single point with Bader charges, with its SCF unconverged (24 atoms, 80 k-points, spin-polarised): 13 min on 16 vCPUs (AMD EPYC).", "Our DFT code, r²SCAN single point with Bader charges (24 atoms, 80 k-points, spin-polarised): 17 min on 32 vCPUs (AMD EPYC).", "Together these used 12 vCPU-hours."]}}